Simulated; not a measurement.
{"formula": "CaCdGe", "space_group": "P-62m", "property": "orbital make-up of the electronic states", "method": {"name": "r²SCAN, with Löwdin's projections of the states", "program": "our DFT code", "known_error": "In our tests on 61 crystals, our DFT code and VASP agreed within 0.05 eV on a centre and 1 point on a share nine times in ten, but another choice of orbitals often changes a share by 10 to 60% of itself, and typically moves a centre by 0.1 eV, or by 0.3 for an early metal's d and 0.7 for a metal's p."}, "notes": ["Our DFT code projects the states on free atoms' orbitals, made orthogonal by Löwdin's method, and our own script averages over energy, so counts and shares are approximate.", "A shell's centre is the mean energy of the middle 80% of its filled states, over all its element's atoms, and its marks are the means around their 10% and 90% points. Its count includes its share of the bonds, so a formally empty shell has one too.", "In our tests against measurement (in arXiv:1505.05245 and arXiv:2007.11150), r²SCAN put the d states of Zn and Cd 1.6 to 3.2 eV too high.", "Energies are from the Fermi level, and states are counted down to −17 eV. A shell may have gaps between its marks, so its centre is a mean and needn't be a level. Weight in a distant band can pull a mark far out, and the centre too.", "Densities of states are of both spins, and are converged to about 5%, except beside narrow peaks and in dips. Those at the Fermi level are averaged over about 0.1 eV, so beside a steep edge they take in its tail.", "The rest of the states lies in shells that aren't named, such as most elements' outer s, or in no orbital, as between the atoms. Most metals' empty p shells aren't projected on, so their neighbours' counts and shares take in part of that weight.", "The empty d shell of Ca is projected on for the shares, and not for the counts.", "The d shell of Ca is wide enough to take in part of the neighbours' states, so its weight at the Fermi level can be too high."], "values": {"filled_shells": {"Cd 4d": {"electrons_per_atom": 10.0, "centre_eV": -9.59, "lower_mark_eV": -10.1, "upper_mark_eV": -9.2}, "Ge 4s": {"electrons_per_atom": 1.7, "centre_eV": -8.57, "lower_mark_eV": -10.3, "upper_mark_eV": -4.7}, "Ge 4p": {"electrons_per_atom": 4.2, "centre_eV": -2.32, "lower_mark_eV": -5.0, "upper_mark_eV": -1.0}}, "states_at_the_fermi_level_per_eV_per_atom": 0.043, "mean_states_per_eV_per_atom_in_ranges_from_the_fermi_level": {"−1.5 to 0 eV": 0.34, "−0.3 to 0 eV": 0.037, "0 to 0.3 eV": 0.12, "0 to 1.5 eV": 0.38}, "shares_at_the_fermi_level_percent": {"Ge 4p": 42, "Ca 3d": 20, "Ge 4s": 5, "Cd 4d": 1, "the rest": 31}, "states_at_the_fermi_level_per_eV_per_atom_of_its_element": {"Ca 3d": 0.026, "Cd 4d": 0.002, "Ge 4s": 0.007, "Ge 4p": 0.055}}, "structure": {"cell": {"a": 7.305, "c": 4.472}, "sites": [["Ca", "3f", 0.4189, 0, 0], ["Cd", "3g", 0.7454, 0, 0.5], ["Ge", "1a", 0, 0, 0], ["Ge", "2d", "1/3", "2/3", 0.5]], "relaxed_in": "r²SCAN", "starting_structure": "a calculated one from the Materials Project"}, "ground_state": {"method": "r²SCAN", "program": "our DFT code", "energy_above_hull_meV_per_atom": 0, "magnetic_order": "none"}, "notes_on_the_results": {"notes": ["Within 1.5 eV of the Fermi level the density of states, per eV and atom and averaged over about 0.1 eV, is highest (0.80) at the lower end of that range. Within 1.5 eV of the Fermi level it is lowest (0.027) at −0.05 eV."]}, "run_times": {"this_property": ["Our DFT code, r²SCAN single point with density of states, 2 runs (9 atoms, 288 k-points, 1,815-point k-mesh for the density of states): 22 to 27 s each on 16 vCPUs (AMD EPYC).", "Of these, the runs added for the analysis of the shells (methods run: r²SCAN) used 5.9 vCPU-minutes.", "Of these, the runs added for the analysis of the Fermi level (methods run: r²SCAN) used 7.2 vCPU-minutes.", "A calculation may also rest on runs that weren't added for it."]}}